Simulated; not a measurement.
{"formula": "Sc2NiZn3", "space_group": "R-3m", "property": "electric field gradients and quadrupole couplings", "method": {"name": "r²SCAN", "program": "our DFT code", "known_error": "In our tests on 74 crystals, 83 quadrupole couplings of various elements lay typically 10% from the measured ones, and within 25% four times in five, though small ones can be far off."}, "notes": ["The gradients are for atoms at rest. Vzz is the tensor's principal value of largest size. A coupling is the size of eQVzz/h, for the isotope's tabulated quadrupole moment Q (Stone, IAEA, INDC(NDS)-0833, 2021).", "The gradient at Ni is less sure than the known error says. In our repeats of gradients over 0.3 × 10²¹ V/m² that passed our other checks, our DFT code's and VASP's sizes differed by over a quarter at 17 of 48 sites of Ni and 12 of 44 of Ir, against 4% of all others."], "caution": "Some of these results are doubtful; see the notes after them.", "structure": {"cell": {"a": 5.09, "c": 12.558}, "sites": [["Sc", "6c", 0, 0, 0.3738], ["Ni", "3a", 0, 0, 0], ["Zn", "9d", 0.5, 0, 0.5]], "relaxed_in": "r²SCAN", "starting_structure": "a calculated one from the Alexandria database"}, "values": {"sites": {"Sc": {"Vzz_1e21_V_per_m2": 0.47, "asymmetry": 0.0, "Vzz_axis": "along c (towards a neighbouring Sc)", "isotope": "45Sc", "quadrupole_coupling_size_MHz": 2.48, "highest_NQR_line_MHz": 0.531}, "Ni": {"Vzz_1e21_V_per_m2": -0.49, "asymmetry": 0.0, "isotope": "61Ni", "quadrupole_coupling_size_MHz": 1.93, "highest_NQR_line_MHz": 0.963}, "Zn": {"Vzz_1e21_V_per_m2": -2.41, "asymmetry": 0.56, "isotope": "67Zn", "quadrupole_coupling_size_MHz": 7.1, "highest_NQR_line_MHz": 2.02}}}, "ground_state": {"method": "r²SCAN", "program": "our DFT code", "energy_above_hull_meV_per_atom": 37, "magnetic_order": "none"}, "notes_on_the_results": {"notes": ["At Ni and Zn, a coarser mesh of k-points may change the gradient by up to a quarter, or by 0.04 × 10²¹ V/m² where it is small."]}, "run_times": {"this_property": ["Our DFT code, r²SCAN single point with electric field gradients (6 atoms, 16×16×16 k-mesh): 13 s on 16 vCPUs (AMD EPYC).", "Our DFT code, r²SCAN single point with electric field gradients (6 atoms, 2,000 k-points): 19 s on 4 vCPUs (AMD EPYC).", "Together these used 4.7 vCPU-minutes."]}}